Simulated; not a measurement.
{"formula": "YB12", "space_group": "Fm-3m", "property": "dilute substitutional solute", "of": {"solute": "Al"}, "method": {"name": "r²SCAN supercell, relaxed in a fixed cell and corrected for its strain", "program": "dft", "known_error": "In pure non-magnetic metals, plain r²SCAN missed 22 measured heats of solution by 0.13 eV on average and up to 0.5, 32 changes of volume by 0.6 Å³ and up to 3.8, with transition metals' the worst, and 18 bindings with a vacancy by 0.07 eV and up to 0.2, and all three heats at saturation were 0.3 to 0.7 eV too high; no compound was checked."}, "notes": ["One atom of Al took the place of one of Y or B in a supercell of 104 atoms that repeats every 10.6 Å, and the atoms were relaxed in the fixed cell. Each of two unlike sites was calculated.", "Only the kinds of vacancy beside the solute were calculated, and the host's commonest may be another."], "values": {"replaces": "Y", "heat_of_solution_from_its_element_eV": 2.36, "chemical_potential_of_the_replaced_atom_for_that_heat_from_its_element_eV": -3.45, "heat_of_solution_at_saturation_eV": 3.23, "change_of_volume_Å3_per_solute_atom": -3.0, "strongest_binding_with_a_neighbouring_vacancy_eV": 0.8, "that_vacancy_is_of": "B"}, "structure": {"cell": {"a": 7.491}, "sites": [["Y", "4a", 0, 0, 0], ["B", "48i", 0.5, 0.1689, 0.1689]], "relaxed_in": "r²SCAN", "starting_structure": "a measured one from the Crystallography Open Database"}, "ground_state": {"method": "r²SCAN", "program": "dft", "energy_above_hull_meV_per_atom": 0, "magnetic_order": "none"}, "notes_on_the_results": {"notes": ["Its heat of solution on Y is 2.36 eV, counted from fcc Al (space group Fm-3m). That is for the growth of the host that favours the solute most, with a chemical potential, counted from the element at 0 K, of −3.45 eV for Y, in equilibrium with elemental B. The heat would be 2.80 eV on B, in the growth that favours each. So those differences needn't be site preferences. The Al prefers the site of Y to that of B by 0.46 eV where the host is grown poorest in Y, and the site of Y to that of B by 0.23 eV where it is poorest in B. At saturation the heat on Y is 3.23 eV, with chemical potentials, counted from the elements at 0 K, of −0.87 eV for Al and −3.45 eV for Y, in equilibrium with elemental B and solid YAl₂B₂₈ (structure by analogy). That heat depends on how stable solid YAl₂B₂₈ really is, for which only a predicted structure was used. The higher the heat at saturation, the less dissolves.", "With the Al on Y, relaxing moves the nearest atoms: 24 B by 0.01 Å inwards on average. The Al ends 0.69 Å off the site, and as nearest neighbours has 12 B at 2.29 to 2.73 Å. By the cell's stress and the host's bulk modulus, each atom of Al would shrink the crystal by 3.0 Å³, or 37% of a mean atom's volume. This state has no moments, and no run started with one on the solute.", "On B the Al would change the volume by +11.1 Å³, and has 5 B at 1.94 to 2.01 Å.", "Its binding energy with a vacancy of B at 2.78 Å is 0.80 eV, so they attract. There the Al, which is on Y, moves 0.04 Å towards the empty site. That is counted from the solute and the vacancy in cells of their own, with every cell corrected for its strain.", "No site between the atoms was calculated. Each cell was relaxed again after the Al, or a lone vacancy's neighbour, had been pushed 0.3 Å off its place, so that no symmetry could hold it. That lowered the cell's energy by 0.28 eV for the lone Al on Y, and the results above are for that form. A lower form may still have been missed. Zero-point motion and the entropy of vibrations are left out."]}, "run_times": {"this_property": ["Choice of a supercell: 2 s on 16 vCPUs (Intel Xeon).", "r²SCAN single point, 3 runs (13 atoms, 12×12×12 k-mesh): 9 s each on 4 vCPUs (AMD EPYC), summing to 27 s.", "r²SCAN single point, 5 runs (6×6×6 k-mesh): from 23 s to 3.7 min (both of those: 104 atoms) on 16 vCPUs (AMD EPYC), summing to 10 min.", "r²SCAN relaxation in a fixed cell, 13 runs (3×3×3 k-mesh): from 11 s (104 atoms, 4 steps) to 61 s (103 atoms, 8 steps) on 16 vCPUs (AMD EPYC), summing to 8.5 min.", "Together these used 5.0 vCPU-hours.", "Its runs, timed or not, include those on the perfect crystal, but not any shared ones behind its elements' energies and its competing phases."]}}